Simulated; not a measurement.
{"material": "amorphous Ge₂₈Te₇₂", "family": "selector and phase-change alloys", "design": {"base": "Te", "second": "Ge", "second_percent": 28, "third": null, "third_percent": 0, "fourth": null, "fourth_percent": 0}, "nominal_atomic_percent": {"Ge": 28.0, "Te": 72.0}, "method": "One cell of this glass, which learned potentials quenched from the melt and DFT then relaxed. One cell's values scatter about the glass's. The melts were cooled under a load, which was chosen to bring six trial glasses near their measured densities. So fast a quench leaves more disorder than a real glass has, and the composition may really crystallise or unmix. VASP then calculated the cells in r²SCAN+rVV10 at one k-point, without spin. A cell counts as relaxed if no force is over 0.15 eV/Å. A learned potential proposes how the ions follow a strain or a field, and directions in which it slides are pinned. That can leave one cell's modulus a fifth too high. The moduli are Voigt's averages, an upper bound. Neighbours are counted within 0.4 Å of the sum of their covalent radii but not across four-membered rings, and their means are over the atoms. The mean bond length averages each kind of bond's median. The formation energy is from the elements' crystals and molecules, whose runs had their own cutoff and k-meshes, with no correction. The electrons' responses are plain r²SCAN's. The spectrum is of independent electrons on a finer mesh, with the empty bands raised by HSE06's shift. Tauc's line is fitted where α is 100,000 to 400,000 per cm. The index is at 1550 nm, from that spectrum alone. The index leaves out the defects' absorption, below the Tauc gap or under 0.25 eV in r²SCAN. A nearly gapless cell's index can be a fifth from the others'.", "check_against_measurements": {"summary": "Against measurements on chalcogenide films and glasses, this method's mean error, and its root-mean-square error in a change, were: density 3% low and 4% (32 cases, and 1 with no value); Young's modulus 14% low and 20% (32 cases); index 7% high and 11% (18 cases); dielectric constant κ 4% high and 24% (8 cases, and 2 with no value); Tauc gap 22% low and 29% (27 cases). Over amorphous materials of all sorts, they were 1% high and 2% for 50 bond lengths, and 1% high and 13% for 53 coordination numbers. Between like materials the Tauc gap did no better than predicting no change. There were too few cases to judge dielectric constant κ. No formation energy or thermal conductivity was compared.", "properties": {"density": {"bar": "met", "least_change_taken_as_resolved": "10%"}, "Young's modulus": {"bar": "missed, with an error in a change of 20%, against a bar of 13% and 44% for predicting no change", "least_change_taken_as_resolved": "22%"}, "refractive index": {"bar": "missed, with an error in a change of 11%, against a bar of 3.5% and 22% for predicting no change", "least_change_taken_as_resolved": "13%"}, "mean bond length": {"bar": "missed, with an error in a change of 2.7% among films, against a bar of 2% and 22% for predicting no change", "least_change_taken_as_resolved": "4%"}, "mean coordination number": {"bar": "missed, with an error in a change of 13% (15% among films), against a bar of 10% and 69% for predicting no change", "least_change_taken_as_resolved": "17%"}}, "failed": {"Tauc gap, between like materials": "an error in a change of 29%, against a bar of 9% and 24% for predicting no change"}}, "atoms_in_the_cell": {"Ge": 28, "Te": 72}, "density_g_per_cm3": 5.347, "youngs_modulus_gpa": 19.336, "mean_coordination": 2.58, "mean_bond_length_angstrom": 2.667, "formation_energy_ev_per_atom": 0.07, "static_dielectric_constant": 23.721, "refractive_index": 4.548, "tauc_gap_ev": 0.484, "bulk_modulus_gpa": 16.416, "shear_modulus_gpa": 7.416, "electronic_dielectric_constant": 16.121, "hse06_gap_between_levels_at_gamma_ev": 0.71, "failures": [], "structure_from_the_learned_potential": {"cubic_cell_side_angstrom": 15.066, "positions_angstrom": {"Ge": [[1.735, 7.418, 0.384], [11.039, 7.127, 2.494], [2.649, 1.148, 4.968], [7.942, 4.569, 13.371], [9.439, 13.626, 1.653], [10.759, 5.22, 5.848], [13.613, 4.895, 1.362], [9.775, 11.344, 6.873], [8.989, 10.718, 14.238], [6.472, 10.55, 7.892], [9.851, 9.647, 4.776], [2.877, 9.96, 7.686], [12.187, 9.811, 12.56], [2.231, 2.958, 8.5], [10.973, 14.291, 5.142], [3.417, 11.657, 1.829], [5.415, 14.588, 11.471], [1.524, 13.747, 11.262], [5.9, 3.234, 13.194], [1.034, 10.999, 2.319], [3.114, 12.163, 8.728], [14.193, 4.516, 3.792], [4.66, 1.99, 1.705], [12.59, 8.219, 6.593], [0.908, 13.845, 14.815], [10.534, 1.631, 13.551], [5.77, 14.803, 1.053], [6.869, 3.77, 9.811]], "Te": [[13.195, 14.26, 6.513], [8.67, 8.318, 2.391], [9.636, 0.81, 11.155], [1.739, 6.427, 6.207], [12.411, 11.093, 6.911], [7.029, 4.775, 7.421], [4.688, 4.286, 11.121], [1.785, 4.922, 3.772], [5.546, 7.602, 5.036], [0.598, 10.074, 4.75], [2.299, 13.653, 5.199], [4.556, 13.362, 3.51], [14.684, 13.154, 1.878], [2.762, 0.865, 12.192], [9.184, 3.2, 0.108], [7.931, 8.716, 12.865], [6.809, 10.071, 5.259], [1.224, 14.017, 8.633], [3.369, 10.122, 5.149], [9.075, 13.895, 6.853], [2.996, 7.765, 13.213], [9.495, 3.392, 7.252], [14.877, 9.883, 12.221], [0.79, 4.998, 0.089], [0.649, 7.243, 11.808], [12.56, 8.744, 3.856], [7.68, 11.698, 1.19], [6.363, 12.091, 11.878], [13.048, 7.06, 9.768], [3.097, 11.641, 11.29], [9.908, 7.551, 6.743], [0.66, 8.762, 8.052], [12.064, 0.125, 10.09], [8.941, 12.788, 12.642], [5.126, 1.548, 5.7], [13.371, 5.242, 6.226], [4.465, 4.08, 0.097], [12.74, 2.926, 13.121], [13.771, 10.659, 9.534], [5.636, 3.376, 3.726], [6.748, 0.729, 13.515], [4.886, 9.561, 1.29], [10.573, 4.671, 3.285], [13.314, 4.224, 9.744], [3.869, 0.869, 8.861], [11.432, 10.296, 15.035], [10.996, 7.659, 11.599], [10.875, 1.426, 3.735], [12.056, 6.611, 0.176], [0.79, 2.229, 6.466], [2.154, 1.596, 2.431], [4.844, 8.819, 8.931], [12.571, 1.647, 7.765], [3.521, 5.185, 7.911], [7.566, 6.126, 3.721], [3.338, 7.457, 2.412], [13.737, 1.878, 3.939], [0.667, 3.136, 10.663], [14.481, 13.269, 12.72], [6.779, 1.126, 9.368], [7.916, 0.321, 2.757], [3.341, 12.896, 14.611], [8.736, 10.473, 9.129], [5.42, 12.976, 7.816], [8.98, 4.803, 11.014], [11.04, 12.385, 3.351], [14.993, 9.297, 0.683], [11.188, 14.449, 14.882], [6.862, 6.71, 14.457], [13.074, 2.402, 0.803], [1.06, 1.365, 14.358], [11.507, 11.791, 10.987]]}}, "structure_relaxed_by_dft": {"cubic_cell_side_angstrom": 15.161, "positions_angstrom": {"Ge": [[1.681, 7.578, 0.368], [11.226, 7.205, 2.536], [2.705, 1.201, 4.999], [7.967, 4.552, 13.495], [9.469, 13.657, 1.729], [10.901, 5.317, 5.899], [13.722, 4.868, 1.291], [9.838, 11.404, 6.928], [8.979, 10.681, 14.414], [6.562, 10.606, 7.953], [9.687, 9.8, 4.859], [2.849, 9.992, 7.756], [12.3, 9.84, 12.671], [2.318, 3.002, 8.542], [11.084, 14.399, 5.225], [3.391, 11.842, 1.838], [5.463, 14.699, 11.532], [1.512, 13.801, 11.336], [5.923, 3.225, 13.256], [1.01, 11.24, 2.314], [3.151, 12.188, 8.791], [14.196, 4.573, 3.764], [4.656, 1.983, 1.745], [12.759, 8.361, 6.588], [0.863, 14.081, 14.939], [10.499, 1.521, 13.701], [5.791, 14.875, 1.226], [6.94, 3.865, 9.861]], "Te": [[13.26, 14.378, 6.655], [8.822, 8.256, 2.192], [9.492, 0.688, 11.364], [1.821, 6.405, 6.199], [12.5, 11.144, 6.926], [7.174, 4.949, 7.497], [4.742, 4.348, 11.173], [1.66, 5.063, 3.702], [5.649, 7.72, 4.912], [0.518, 10.426, 4.768], [2.378, 13.797, 5.241], [4.666, 13.442, 3.584], [14.645, 13.318, 1.856], [2.857, 0.723, 12.354], [9.242, 3.191, 0.148], [7.796, 8.785, 13.0], [6.935, 10.176, 5.261], [1.292, 14.055, 8.688], [3.259, 10.201, 5.205], [9.118, 13.964, 6.855], [2.958, 7.814, 13.272], [9.646, 3.535, 7.371], [14.99, 9.949, 12.218], [0.8, 5.134, 0.037], [0.615, 7.283, 11.868], [13.115, 8.453, 3.842], [7.699, 11.73, 1.29], [6.266, 12.194, 12.142], [13.114, 7.082, 9.777], [3.041, 11.64, 11.345], [10.066, 7.693, 6.785], [0.681, 8.71, 8.061], [11.88, 15.131, 10.19], [8.936, 12.733, 12.797], [5.166, 1.672, 5.75], [13.495, 5.168, 6.261], [4.468, 4.022, 0.068], [12.773, 2.586, 13.104], [13.831, 10.716, 9.568], [5.68, 3.416, 3.683], [6.704, 0.728, 13.631], [4.746, 9.707, 1.114], [10.63, 4.763, 3.341], [13.521, 4.247, 9.707], [3.928, 0.884, 8.853], [11.469, 10.281, 15.143], [11.162, 7.689, 11.637], [11.028, 1.474, 3.859], [12.165, 6.612, 0.18], [0.832, 2.229, 6.548], [2.163, 1.51, 2.456], [4.903, 8.818, 8.857], [12.588, 1.622, 8.015], [3.659, 5.158, 7.887], [7.723, 6.244, 3.77], [3.309, 7.651, 2.391], [13.862, 1.879, 3.797], [0.737, 3.122, 10.694], [14.578, 13.375, 12.837], [6.786, 1.214, 9.403], [7.974, 0.273, 2.847], [3.364, 13.251, 14.786], [8.813, 10.624, 9.245], [5.464, 12.995, 7.856], [9.088, 4.692, 11.163], [11.157, 12.487, 3.415], [15.115, 9.541, 0.627], [11.174, 14.471, 15.03], [6.795, 6.714, 14.493], [13.274, 2.307, 0.72], [1.038, 1.478, 14.371], [11.576, 11.797, 11.05]]}}, "run_times": ["melt and quench on a learned NEP in LAMMPS, and an anneal on PET-MAD-S 1.6, 6 runs (100 atoms): 1,049 to 1,084 s each on 4 vCPUs (AMD EPYC).", "r²SCAN+rVV10 relaxation in VASP, 6 runs (100 atoms): 539 to 1,842 s each on 16 vCPUs (AMD EPYC, Intel Xeon).", "r²SCAN response to a field in VASP, 3 runs (100 atoms): 1,790 to 3,876 s each on 16 vCPUs (AMD EPYC, Intel Xeon).", "r²SCAN+rVV10 force constants in VASP, 3 runs (100 atoms): 536 to 928 s each on 16 vCPUs (AMD EPYC).", "r²SCAN+rVV10 elastic constants in VASP, 6 runs (100 atoms): 1,263 to 1,874 s each on 16 vCPUs (AMD EPYC, Intel Xeon).", "HSE06 levels in VASP, 4 runs (100 atoms): 171 to 258 s each on 16 vCPUs (Intel Xeon).", "r²SCAN optical spectrum in VASP, 4 runs (100 atoms): 585 to 1,044 s each on 16 vCPUs (AMD EPYC, Intel Xeon).", "r²SCAN response to a field in VASP, with no result: 316 s on 16 vCPUs (AMD EPYC)."]}